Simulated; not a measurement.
{"formula": "Ba2PdO3", "space_group": "Immm", "property": "Seebeck coefficient against doping and temperature", "of": {"carriers": "holes"}, "method": {"name": "Boltzmann equation at a constant relaxation time, on r²SCAN's bands with spin–orbit coupling", "program": "The DFT code and BoltzTraP2 26.3.1", "known_error": "In our tests on 18 doped crystals with gaps under 1 eV in r²SCAN, it missed 76 measured coefficients by 24 μV/K in the median, and nine in ten by under 100."}, "notes": ["BoltzTraP2 interpolated the bands from 630 k-points that symmetry leaves distinct, and misses further points near the edges by about 1 meV.", "The undoped values hang on the gap, and the coefficient above all on the assumption that electrons and holes have the same relaxation time.", "Each mass is that of one parabolic band with as many holes and the same conductivity or Seebeck coefficient. Those are of the holes alone, and count the undoped crystal's own among them.", "While one sign of carrier conducts, the coefficient depends on how the relaxation time changes with energy, and not on its length. The second set of values has scattering in proportion to the density of states, which in doped crystals missed measurements by more, nearly always falling short, and sometimes had the wrong sign.", "Doping only moves the Fermi level in the static crystal's bands, which is crude at 10²¹ per cm³. Phonon drag and polarons are left out, and whether the crystal can be so doped or so heated isn't calculated."], "caution": "Some of these results are doubtful; see the notes after them.", "structure": {"cell": {"a": 3.847, "b": 4.102, "c": 13.313}, "sites": [["Ba", "4i", 0, 0, 0.3546], ["Pd", "2a", 0, 0, 0], ["O", "2d", 0.5, 0, 0.5], ["O", "4i", 0, 0, 0.1546]], "relaxed_in": "r²SCAN", "starting_structure": "a measured one from the Crystallography Open Database"}, "values": {"net_doping_per_cm3": [1e+18, 1e+19, 1e+20, 1e+21], "seebeck_coefficient_microvolt_per_K": {"300 K": [353, 433, 239, 62], "600 K": [-238, -140, 256, 122], "900 K": [-198, -186, -8, 167]}, "seebeck_coefficient_with_scattering_by_density_of_states_microvolt_per_K": {"300 K": [-43, 413, 231, 50], "600 K": [-286, -254, 171, 86], "900 K": [-228, -225, -141, 102]}, "seebeck_coefficient_by_axis_microvolt_per_K": {"a": {"300 K": [605, 434, 237, 55], "600 K": [277, 333, 286, 94], "900 K": [205, 217, 260, 124]}, "b": {"300 K": [269, 433, 241, 65], "600 K": [-284, -206, 244, 135], "900 K": [-231, -221, -59, 183]}, "c": {"300 K": [-702, 17, 123, 69], "600 K": [-365, -394, -467, 331], "900 K": [-265, -271, -318, 178]}}, "conductivity_over_relaxation_time_1e18_per_ohm_m_s": {"300 K": [0.018, 0.14, 1.4, 13], "600 K": [0.8, 0.68, 1.4, 12], "900 K": [3.6, 3.4, 2.8, 11]}, "conductivity_over_relaxation_time_by_axis_1e18_per_ohm_m_s": {"a": {"300 K": [0.016, 0.15, 1.5, 13], "600 K": [0.21, 0.27, 1.3, 11], "900 K": [0.82, 0.86, 1.5, 9.3]}, "b": {"300 K": [0.038, 0.27, 2.6, 25], "600 K": [2.1, 1.7, 2.8, 25], "900 K": [9.5, 9.0, 6.8, 25]}, "c": {"300 K": [0.00086, 0.00035, 0.002, 0.0028], "600 K": [0.1, 0.073, 0.014, 0.013], "900 K": [0.34, 0.32, 0.16, 0.05]}}, "undoped_seebeck_coefficient_microvolt_per_K": {"300 K": -375, "600 K": -246, "900 K": -200}, "undoped_seebeck_coefficient_with_scattering_by_density_of_states_microvolt_per_K": {"300 K": -512, "600 K": -288, "900 K": -228}, "undoped_seebeck_coefficient_by_axis_microvolt_per_K": {"a": {"300 K": 451, "600 K": 267, "900 K": 204}, "b": {"300 K": -445, "600 K": -291, "900 K": -232}, "c": {"300 K": -620, "600 K": -361, "900 K": -264}}, "undoped_conductivity_over_relaxation_time_1e18_per_ohm_m_s": {"300 K": 0.018, "600 K": 0.82, "900 K": 3.6}, "undoped_conductivity_over_relaxation_time_by_axis_1e18_per_ohm_m_s": {"a": {"300 K": 0.0049, "600 K": 0.21, "900 K": 0.82}, "b": {"300 K": 0.047, "600 K": 2.1, "900 K": 9.5}, "c": {"300 K": 0.0034, "600 K": 0.11, "900 K": 0.34}}, "undoped_carriers_of_each_sign_per_cm3": {"300 K": 2.5e+17, "600 K": 1.2e+19, "900 K": 5.6e+19}, "fermi_level_below_the_valence_band_top_eV": {"300 K": [-0.14, -0.08, -0.01, 0.11], "600 K": [-0.19, -0.17, -0.07, 0.1], "900 K": [-0.2, -0.19, -0.13, 0.07]}, "conductivity_mass_in_electron_masses": {"300 K": [2.0, 2.0, 2.1, 2.2], "600 K": [2.2, 2.2, 2.2, 2.4], "900 K": [2.3, 2.3, 2.3, 2.5]}, "seebeck_mass_in_electron_masses": {"300 K": [3.0, 3.0, 2.9, 2.1], "600 K": [2.5, 2.5, 2.5, 2.3], "900 K": [2.5, 2.5, 2.5, 2.5]}, "highest_power_factor_over_relaxation_time_1e10_W_per_m_K2_s": {"300 K": 8.9, "600 K": 18, "900 K": 32}, "doping_at_that_power_factor_per_cm3": {"300 K": 2e+20, "600 K": 6e+20, "900 K": 1e+21}, "seebeck_coefficient_at_that_power_factor_microvolt_per_K": {"300 K": 171, "600 K": 153, "900 K": 167}, "gap_of_these_bands_eV": 0.3}, "ground_state": {"method": "r²SCAN", "program": "dft", "energy_above_hull_meV_per_atom": 0, "magnetic_order": "none"}, "notes_on_the_results": {"notes": ["The undoped crystal's own electrons and holes change the coefficient by 10 μV/K or more up to 10¹⁸ per cm³ at 300 K, up to 10²⁰ at 600 K and up to 10²⁰ at 900 K, and the second set's often at heavier doping and lower temperature too. Those values, of which some even have their sign reversed, hang on the gap, and on giving electrons and holes the same relaxation time. r²SCAN usually makes a gap too narrow. HSE06 gives these bands a gap of 1.70 eV.", "The bands have a gap of 0.30 eV, against a gap of 0.29 eV without spin–orbit coupling.", "Within 0.3 eV of their top, the valence bands have maxima at the zone-boundary point k = (0.5, 0.5, 0) (one valley). Here k is in the reciprocal axes of the conventional cell. Valleys with a barrier of under 15 meV between them count as one.", "The values without an axis are for grains of all orientations side by side. It can conduct under 5% as well along c as it does at best, so the coefficient there is of little use, and a few carriers of the other sign can set it.", "The highest power factor is sought among the dopings of 10¹⁷ to 10²¹ per cm³ that give the coefficient the carriers' own sign, and leave the Fermi level within 0.5 eV of the gap. At 900 K it is still rising at one of those limits.", "The remaining notes are on the crystal's structure and ground state.", "In r²SCAN, a gap as narrow as this crystal's is often half the real one, or less."]}, "run_times": {"this_property": ["r²SCAN+SOC single point with band energies, 4 runs (6 atoms, 200 k-points): from 8 s (bands at 73 k-points) to 20 s (bands at 255 k-points) on 16 vCPUs (AMD EPYC), summing to 56 s.", "BoltzTraP2, band interpolation and Boltzmann transport (6 atoms, 5 bands, 630 irreducible k-points): 29 s on 4 vCPUs (Intel Xeon).", "BoltzTraP2, band interpolation and search for valleys (6 atoms, 5 bands, 630 irreducible k-points): 27 s on 4 vCPUs (Intel Xeon).", "Together these used 19 vCPU-minutes."]}}